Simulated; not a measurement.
{"formula": "Zr2Cu2Ga", "space_group": "P4/mbm", "property": "plasma frequency and Fermi velocity", "method": {"name": "r²SCAN", "program": "The DFT code and BoltzTraP2 26.3.1", "known_error": "In our tests on 28 metals, its plasma frequencies missed the measured ones by 13% in the median and were mostly too high, most of all in the magnets Fe and FeSn, at 1.7 and 2.6 times the measured."}, "notes": ["BoltzTraP2 interpolated the bands from 1984 irreducible k-points. The sums over the Fermi surface are at 300 K, without spin–orbit coupling. The plasma frequency is Drude's, unscreened. All electrons are taken to have one mean free path λ, which isn't calculated. Correlations that make electrons heavier are left out."], "values": {"plasma_frequency_eV": 3.0, "rms_fermi_velocity_1e5_m_per_s": 3.02, "resistivity_times_mean_free_path_1e-16_ohm_m2": 17.6, "lowest_plasma_frequency_eV": 2.31, "highest_plasma_frequency_eV": 4.04, "resistivity_times_mean_free_path_along_best_axis_1e-16_ohm_m2": 9.89, "resistivity_times_mean_free_path_along_worst_axis_1e-16_ohm_m2": 28.7}, "structure": {"cell": {"a": 6.583, "c": 3.895}, "sites": [["Zr", "4g", 0.1706, 0.6706, 0], ["Cu", "4h", 0.3697, 0.8697, 0.5], ["Ga", "2b", 0, 0, 0.5]], "relaxed_in": "r²SCAN", "starting_structure": "a calculated one from the Alexandria database"}, "ground_state": {"method": "r²SCAN", "program": "dft", "energy_above_hull_meV_per_atom": 63, "magnetic_order": "none"}, "notes_on_the_results": {"notes": ["The plasma frequency is 2.31 eV in the ab plane and 4.04 along c, with a root mean square of 3.00. On their own k-mesh, these sums have 0.64 states per eV and atom at the Fermi level.", "The resistivity times λ is 28.7 × 10⁻¹⁶ Ω m² in the ab plane and 9.89 along c, with a harmonic mean of 17.6."]}, "run_times": {"this_property": ["r²SCAN single point with band energies (10 atoms, 250 k-points, bands at 54 k-points): 16 s on 4 vCPUs (AMD EPYC).", "r²SCAN single point with band energies, 9 runs (10 atoms, 250 k-points): from 10 s (bands at 130 k-points) to 25 s (bands at 992 k-points) on 16 vCPUs (AMD EPYC), summing to 2.5 min.", "BoltzTraP2, band interpolation and Boltzmann transport, 5 runs (10 atoms, 9 bands): from 2 s (54 irreducible k-points) to 28 s (1,984 irreducible k-points) on 4 vCPUs (AMD EPYC), summing to 43 s.", "Together these used 44 vCPU-minutes."]}}